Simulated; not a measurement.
{"formula": "SrF2", "space_group": "Fm-3m", "property": "orbital make-up of the electronic states", "method": {"name": "r²SCAN, with Löwdin's projections of the states", "program": "our DFT code", "known_error": "In our tests on 61 crystals, our DFT code and VASP agreed within 0.05 eV on a centre and 1 point on a share nine times in ten, but another choice of orbitals often changes a share by 10 to 60% of itself, and typically moves a centre by 0.1 eV, or by 0.3 for an early metal's d and 0.7 for a metal's p."}, "notes": ["Our DFT code projects the states on free atoms' orbitals, made orthogonal by Löwdin's method, and our own script averages over energy, so counts and shares are approximate.", "A shell's centre is the mean energy of the middle 80% of its filled states, over all its element's atoms, and its marks are the means around their 10% and 90% points. Its count includes its share of the bonds, so a formally empty shell has one too.", "What a shell has below the lowest energy that is counted, as in the 2s bands of N, O and F, is left out, so its count can be short.", "Energies are from the valence-band top, and states are counted down to −12 eV. A shell may have gaps between its marks, so its centre is a mean and needn't be a level. Weight in a distant band can pull a mark far out, and the centre too.", "The shares of the highest filled and the lowest empty state are means over any states that are degenerate with them. Those within 0.3 eV can differ, since a flatter band nearby can outweigh that state.", "The empty d shell of Sr is projected on for the shares, and not for the counts.", "The d shell of Sr is wide enough to take in part of the neighbours' states, so its weight in the filled states can be too high.", "The remaining notes are on the crystal's structure and ground state.", "The gap of a halide in r²SCAN is typically 25 to 35% too narrow, by our tests."], "caution": "Some of these results are doubtful; see the notes after them.", "values": {"filled_shells": {"F 2p": {"electrons_per_atom": 5.8, "centre_eV": -0.77, "lower_mark_eV": -1.5, "upper_mark_eV": -0.1}}, "shares_within_0.3_eV_of_the_valence_band_top_percent": {"F 2p": 98, "Sr 4d": 1, "the rest": 1}, "shares_within_0.3_eV_of_the_conduction_band_bottom_percent": {"F 2p": 1, "the rest": 98}, "shares_of_the_highest_filled_state_percent": {"F 2p": 100}, "shares_of_the_lowest_empty_state_percent": {"the rest": 100}}, "structure": {"cell": {"a": 5.791}, "sites": [["Sr", "4a", 0, 0, 0], ["F", "8c", 0.25, 0.25, 0.25]], "relaxed_in": "r²SCAN", "starting_structure": "a calculated one from the Materials Project"}, "ground_state": {"method": "r²SCAN", "program": "our DFT code", "energy_above_hull_meV_per_atom": 0, "magnetic_order": "none"}, "notes_on_the_results": {"notes": ["The rest of the states lies in shells that aren't named, such as most elements' outer s, or in no orbital, as between the atoms. At the conduction-band bottom it is so large that the named shells are a poor description. Most metals' empty p shells aren't projected on, so their neighbours' counts and shares take in part of that weight.", "The remaining notes are on the crystal's structure and ground state.", "The crystal's relaxation began in space group Pnma with 12 atoms in the primitive cell, and ended within 0.03 Å of the higher symmetry of space group Fm-3m."]}, "run_times": {"this_property": ["Our DFT code, r²SCAN single point with density of states, 2 runs (3 atoms, 8×8×8 k-mesh, 17×17×17 k-mesh for the density of states): 4 s each on 4 vCPUs (AMD EPYC).", "Of these, the runs added for the analysis of the shells (methods run: r²SCAN) used 16 vCPU-seconds.", "Of these, the runs added for the analysis of the band edges (methods run: r²SCAN) used 16 vCPU-seconds.", "A calculation may also rest on runs that weren't added for it."]}}